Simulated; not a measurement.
{"property": "XPS core-level shifts at a defect", "host": "zinc-blende GaAs", "formula": "GaAs", "space_group": "F-43m", "defect": "Se on a site of As", "symbol": "Se_As(+1)", "charge": 1, "series": ["Core-level shifts of the host's atoms around a guest on a site of As in zinc-blende GaAs"], "method": "Every value is calculated by DFT, and not measured, in the plane-wave PAW program VASP 6.6.1. The cell has 216 sites, on a lattice from r²SCAN in our DFT code, with one mean-value k-point, a cutoff of 410 eV, a finer grid for the density than usual and the PAW files As_GW, Ga_GW and Se_GW. The Ga that gets a hole has Ga_d_GW instead, whose d shell is in the valence, both with the hole and without, but not in the relaxation or the table of atoms. The start is the lowest state of this charge in an earlier search of many sites, shapes and spins, in r²SCAN and HSE06. Its relaxation is in the meta-GGA r²SCAN, as a closed shell. That state's bonds, charges and core levels are used to choose at most three atoms, within 5.5 Å of the defect. On that structure, r²SCAN, the screened hybrid HSE06 and the GGA PBEsol give each one's binding energy as the difference of two total energies (ΔSCF), without and with a whole core hole. Its electron leaves the cell, the valence electrons relax, and the atoms and the other core electrons are held. The hole has no spin, and there is no spin–orbit coupling. Such an energy holds a constant of the PAW file, so only its shift is given, from a reference in the same supercell. Our own code aligns each cell with the perfect one by its far atoms' core levels, and takes out the potential of a charged defect's images, as Kumagai and Oba's point charges (Phys. Rev. B 89, 195205) in the crystal's calculated static permittivity. Bader charges are from critic2, with the smooth valence density summed in the whole density's basins, so they can differ from all-electron ones. The warm-ups start from neutral atoms' density, which in a charged cell draws a harmless warning from VASP's mixer (BRMIX).", "definitions": "A positive shift is to a higher binding energy. It's that between two peaks of one sample, with one Fermi level, in the limit of few defects. A defect that moves the Fermi level also moves all the peaks together, which isn't counted. A charged defect's own potential is counted, with no screening by free carriers or by a nearby defect of the other sign. The initial-state part is from the Kohn–Sham core level in the ground state, and the screening part is the rest, which is negative where the electrons screen the hole better than at the reference. The final state is the one that an SCF with a closed shell reached, and there are no satellites, widths or intensities. Few atoms lie beside a dilute defect, so a shift doesn't show that its peak could be seen. A small v is a vacancy.", "lab_check": "This method missed its lab check, whose mark was a mean miss of 25%. On 36 shifts of a host's atom with one or two known bonds changed, r²SCAN's mean miss was 0.63 eV, or 56% of the measured shifts' mean size (59% in HSE06 and 52% in PBEsol). Of the 34 that were measured at 0.3 eV or more, it gave 33 the right sign and 1 almost no shift, but it gave the smaller shift of Si–H in silicon the wrong sign. All are lines of O, C, Si, Ge or As, so no metal's line was checked, and none was measured at a lone defect in a bulk crystal. They are of the same bond at a surface, at an interface or in a film, where its strain, screening and charge differ. Our shift was too large in 13 of the 14 where our defect was charged (mostly O–H), and too small in 15 of the 22 where it was neutral. On 6 shifts between two forms of a guest, mostly in heavily doped or implanted samples, r²SCAN's mean miss was 2.55 eV (89%), with every sign right. Most of that miss is from two shifts in SiO₂ between forms of opposite charge, which it made about 2.5 times too large.", "known_error": "In our tests in r²SCAN, a cell about twice as large moved 35 shifts at 16 charged defects by a mean 0.02 eV (1.5% of their mean size) and at most 0.08, and 12 shifts at 6 neutral ones by a mean 0.04 eV (6%) and at most 0.15, at a deep defect in silicon. A cutoff of 600 eV with harder PAW files for the light elements moved 20 shifts by a mean 0.01 eV (0.7%). Like atoms' core levels in the perfect cells differ by up to 0.04 eV, and mostly by under 0.01, so a shift of under 0.1 eV means little. Searching 61 defects again, with three times the random moves, found a lower state at 7 of their 183 stable charges (4%).", "notes": ["Se's own line isn't given, as this defect is the reference for Se's other forms in this crystal.", "With one k-point, atoms that should be alike beside a deep defect in silicon can differ in their places and shifts, and the most shifted of them is the one given. This host's narrow gap probably gives it the same error.", "This PAW file for As freezes the shallow 3d shell that holds the hole, which can put its shifts off, above all beside O or F. "], "lines": [{"line": "Ga 2p", "atom": "Ga5", "which": "the Ga whose bonds the defect changes most, or one of several such, which is on or near a site of its own, 2.6 Å from the nearest part of the defect", "neighbours_in_r²SCAN": "3 As at 2.43 Å and 1 Se at 2.56 Å", "Bader_charge_in_r²SCAN_e": 0.71, "against": "the line of Ga in the perfect crystal", "shift_eV": {"r²SCAN": 0.57, "HSE06": 0.58, "PBEsol": 0.51}, "agreement_between_methods": "The three methods agree on the sign. They span 0.07 eV, or 13% of their mean size.", "parts_in_r²SCAN_eV": {"initial_state": 0.52, "screening": 0.05}, "alignment_and_images_included_in_r²SCAN_eV": 0.17, "reference_sites_in_r²SCAN": [{"neighbours": "4 As at 2.45 Å", "Bader_charge_e": 0.67}]}, {"line": "As 3d", "atom": "As13", "which": "of the As at and around the defect, the one with the largest initial-state shift, which is on or near a site of its own, 4.0 Å from the nearest part of the defect", "neighbours_in_r²SCAN": "4 Ga at 2.43 to 2.47 Å", "Bader_charge_in_r²SCAN_e": -0.66, "against": "the line of As in the perfect crystal", "shift_eV": {"r²SCAN": 0.28, "HSE06": 0.28, "PBEsol": 0.26}, "agreement_between_methods": "The three methods agree on the sign. They span 0.02 eV, or 7% of their mean size.", "parts_in_r²SCAN_eV": {"initial_state": 0.27, "screening": 0.01}, "alignment_and_images_included_in_r²SCAN_eV": 0.16, "reference_sites_in_r²SCAN": [{"neighbours": "4 Ga at 2.45 Å", "Bader_charge_e": -0.67}]}], "structure_in_r²SCAN": {"shape": "One Se lies on a 4-fold site of As, with 4 Ga at 2.56 Å.", "largest_force_eV_per_Å": 0.02, "triplet_above_the_closed_shell_at_this_structure_and_k_point_eV": 1.53, "primitive_cell_Å": ["2.8340 -2.8341 0.0000", "-2.8340 0.0000 -2.8340", "2.8340 2.8341 0.0000"], "supercell_matrix": [[3, 6, 3], [3, 0, 3], [3, 0, -3]], "nearest_image_Å": 17}, "run_times": ["r²SCAN relaxation in VASP, with core levels and a triplet's single point (216 atoms): 892 s on 16 vCPUs (Intel Xeon).", "r²SCAN relaxation of the perfect cell in VASP, with core levels (216 atoms): 655 s on 16 vCPUs (AMD EPYC).", "r²SCAN single point in VASP, and its Bader charges in critic2, 2 runs (216 atoms): 850 to 976 s each on 16 vCPUs (AMD EPYC, Intel Xeon).", "r²SCAN single points without a core hole and with each, in VASP, from a semilocal warm-up, 4 runs (216 atoms): 727 to 1,392 s each on 16 vCPUs (AMD EPYC, Intel Xeon).", "HSE06 single point without a core hole, in VASP, from a semilocal warm-up, 4 runs (216 atoms): 1,531 to 2,688 s each on 16 vCPUs (AMD EPYC).", "HSE06 single point with a core hole, in VASP, from a semilocal warm-up, 4 runs (216 atoms): 1,613 to 2,310 s each on 16 vCPUs (AMD EPYC, Intel Xeon).", "PBEsol single points without a core hole and with each, in VASP, from a semilocal warm-up, 4 runs (216 atoms): 330 to 630 s each on 16 vCPUs (AMD EPYC, Intel Xeon).", "PBEsol single point without a core hole, in VASP, from a semilocal warm-up (216 atoms): 140 s on 16 vCPUs (Intel Xeon)."]}